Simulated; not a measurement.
{"formula": "CuInHfS4", "space_group": "Imma", "property": "point defect", "of": {"defect": "N on S's site", "site": ["S", "8h", 0, 0.0093, 0.2546]}, "method": {"name": "HSE06 supercell at one k-point, with the atoms held where r²SCAN left them after a search in PBEsol, and corrected for its size", "program": "VASP 6.6.1, with our DFT code for the band gap and the permittivities, and pydefect 0.10.1 for the correction"}, "notes": ["The remaining notes are on the crystal's structure and ground state.", "r²SCAN puts Cu's and Ag's filled d levels too high, so such a compound's gap is typically 0.6 to 1.1 eV too narrow, and can close."], "caution": "Some of these results are doubtful; see the notes after them.", "values": {"host_band_gap_eV": 1.3, "stable_charges": [1, -1], "transition_levels": [{"charges": "+1/-1", "above_valence_band_eV": 0.2, "below_conduction_band_eV": 1.09}]}, "structure": {"cell": {"a": 7.321, "b": 7.398, "c": 10.643}, "sites": [["Cu", "4e", 0, 0.25, 0.6203], ["In", "4a", 0, 0, 0], ["Hf", "4c", 0.25, 0.25, 0.25], ["S", "8h", 0, 0.0093, 0.2546], ["S", "8i", 0.2469, 0.25, 0.0085]], "relaxed_in": "r²SCAN", "starting_structure": "a calculated one from the Alexandria database"}, "ground_state": {"method": "r²SCAN", "program": "our DFT code", "energy_above_hull_meV_per_atom": 26, "magnetic_order": "none"}, "notes_on_the_results": {"notes": ["Charges from +1 to −1 were calculated, in a supercell of 56 atoms whose images lie 10.4 Å apart. There, at one mean-value k-point, away from Γ, VASP relaxed eleven defect structures with PBEsol, and then, with r²SCAN, the best at each charge that the defect held. A relaxation stops, often at its first step in the second functional, once it is predicted to gain under 4 meV more in the first or 8 meV in the second, and that gain is counted. One that runs out of steps may have up to 50 meV left. The size correction (after Kumagai and Oba) uses a static permittivity of 16 to 31 by axis, from our DFT code's perturbation theory with r²SCAN. That functional gives this crystal a direct gap of only 0.54 eV, so the permittivity is a rough one, from a coarse k-mesh that avoids the points of high symmetry. Of two sites it is on the one that is lowest at a charge of −1, by 0.43 eV in PBEsol. Its other charges were started only there, and on another site its levels may differ.", "VASP then ran HSE06 on two of the defect's structures and on the perfect cell, with the atoms held. Those are the states that were stable in r²SCAN or might become so, and the hybrid hasn't tested any other charge. The valence-band top is the perfect cell's highest level, moved by r²SCAN's step from its k-point to the true top, and the gap of 1.3 eV is HSE06's by our DFT code. These values leave out spin–orbit coupling, which hardly changes the ground state's gap.", "As the Fermi level rises through the gap, the defect's charge goes from +1 to −1. (+1/−1) lies 0.20 eV above the valence-band top and 1.09 eV below the conduction-band bottom. It takes more than one electron at once (negative U), and there the charge 0 lies 0.19 eV higher by a hydrogen-like estimate.", "Counting from the valence-band top, the study from r²SCAN's energies, in the same gap, has (+1/−1) at 0.14 eV.", "At a charge of −1, it has 1 Cu at 1.97 Å, 2 Hf at 2.03 Å and 1 In at 2.43 Å, where S had 1 Cu at 2.34 Å, 2 Hf at 2.55 Å and 1 In at 2.71 Å, and lies 0.4 Å off the site, and one Cu atom has moved 1.0 Å towards the defect's site. At a charge of +1, it has 1 S at 1.76 Å and 2 Hf at 2.01 Å, where S had 1 Cu at 2.34 Å, 2 Hf at 2.55 Å and 1 In at 2.71 Å (of which 1 Cu is now 4.84 Å away and 1 In is now 3.58 Å away), and lies 2.0 Å off the site, and one Cu atom has moved 0.8 Å away from the defect's site.", "At a charge of +1 it has moved so far that it is really an interstitial beside a vacancy. Only the nearest neighbours are listed, so longer bonds may be left out."], "on_the_method": {"known_error": "Only two deep acceptors' levels were checked, which were 0.06 and 0.13 eV deeper than measured."}}, "run_times": {"this_property": ["Our DFT code, r²SCAN single point (14 atoms, 45 k-points): 16 s on 4 vCPUs (Intel Xeon).", "Our DFT code, HSE06 single point (14 atoms, 4×4×4 k-mesh): 1.7 min on 16 vCPUs (Intel Xeon).", "Our DFT code, r²SCAN single point with band energies (14 atoms, 4×4×4 k-mesh, bands at 4 k-points): 14 s on 4 vCPUs (Intel Xeon).", "Our DFT code, r²SCAN DFPT permittivity and Born charges with their ground state (14 atoms, 3×3×3 k-mesh): 4.8 min on 16 vCPUs (Intel Xeon).", "Our DFT code, r²SCAN DFPT Γ-point phonons with their ground state (14 atoms, 3×3×3 k-mesh): 13 min on 16 vCPUs (Intel Xeon).", "pydefect, finite-size charge corrections, 12 runs: 2 to 3 s each on 4 vCPUs, summing to 26 s.", "Its runs, timed or not, include those on the perfect crystal, and the semilocal search for the defect's structures."]}}